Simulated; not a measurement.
{"formula": "Cd3BeTe4", "space_group": "P-43m", "property": "self-trapping of a carrier as a small polaron", "of": {"carrier": "electron"}, "method": {"name": "r²SCAN+rVV10 supercell at one k-point, searched from several distortions in PBEsol, with the carrier's self-interaction avoided by taking its energy from an orbital of the distorted, neutral cell and its forces from a run with a twentieth of it", "program": "VASP 6.6.1, with our DFT code for the permittivities", "known_error": "In 34 cases in oxides and halides, of which only three were free holes, it agreed with measurement on whether a carrier traps itself."}, "notes": ["A starting distortion around a single atom was calculated for Cd, and for no other element.", "The values leave out spin–orbit coupling.", "The remaining notes are on the crystal's structure and ground state.", "The gap in r²SCAN+rVV10 is typically 20 to 30% too narrow, by our tests.", "With spin–orbit coupling a gap in r²SCAN+rVV10 is usually too narrow, so it needn't be nearer the real one than the gap without."], "values": {"trapping_energy_eV": 0.0}, "structure": {"cell": {"a": 6.294}, "sites": [["Cd", "3c", 0, 0.5, 0.5], ["Be", "1a", 0, 0, 0], ["Te", "4e", 0.2278, 0.2278, 0.2278]], "relaxed_in": "r²SCAN+rVV10", "starting_structure": "a calculated one, made by putting other elements into a structure from the Materials Project or the Crystallography Open Database and relaxing it with the learned potential PET-OMat"}, "ground_state": {"method": "r²SCAN+rVV10", "program": "our DFT code", "energy_above_hull_meV_per_atom": 30, "magnetic_order": "none"}, "notes_on_the_results": {"notes": ["The supercell has 48 atoms, and its images lie 10.9 Å apart. In that cell, at one mean-value k-point, away from Γ, VASP relaxed one starting distortion with PBEsol, in which it never bound the electron, and then that one with r²SCAN+rVV10. In r²SCAN+rVV10, at that k-point, the undistorted cell's lowest empty orbital is 45% on Cd, 43% on Te and 12% on Be, counting only what lies within spheres about the atoms, which would miss much of it if it is s-like.", "No self-trapped electron was found. From the likeliest starting structure it spread too far to count as localised in both functionals, even when the forces that it exerts on the atoms were artificially increased. So the trapping energy is given as 0. A large polaron, wider than the cell, isn't ruled out."]}, "run_times": {"this_property": ["Our DFT code, r²SCAN single point, 2 runs (8 atoms): 6 s (54 k-points) and 12 s (256 k-points) on 4 vCPUs (AMD EPYC).", "Our DFT code, r²SCAN single point with band energies, 2 runs (8 atoms, 54 k-points): 6 s (bands at 8 k-points) and 7 s (bands at 19 k-points) on 4 vCPUs (AMD EPYC).", "Our DFT code, r²SCAN DFPT Γ-point phonons, permittivity and Born charges with their ground state (8 atoms, 54 k-points, 6×6×6 k-mesh for the density and further k-points of its own for the field's response): 1.8 min on 4 vCPUs (AMD EPYC)."]}}